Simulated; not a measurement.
{"formula": "RbFe3(SeO4)2(OH)6", "space_group": "R-3m", "property": "phonon spectrum", "method": {"name": "harmonic phonons by finite displacements in r²SCAN+U", "program": "The DFT code for the forces and phonopy 4.13 for the interpolation, with our own scripts for the force constants and sums", "known_error": "In our tests of r²SCAN on magnetic insulators, mostly with a U, the highest optical frequency at Γ, without any longitudinal shift, was typically 1% from the measured one and at worst 35% (17 crystals), and the entropy, which lacks the spins' part, up to 22% too low (4)."}, "notes": ["The force constants are from frozen waves at 6 distinct wavevectors, on a superlattice that is at least 14 Å across.", "Its magnetic state has less symmetry than its space group, as has any distortion that comes with it, which can split modes, and where it makes two kinds of one named point, the softer is listed.", "The LO–TO splitting is from Born charges and ε∞ found by perturbation theory with PBEsol+U, on the crystal as relaxed in PBEsol+U, with a U of 3.5 eV on Fe, so the longitudinal modes and the highest frequency are less sure than the rest.", "The optical frequencies at Γ are without the shift of the longitudinal modes.", "The sums over the modes are given whether or not the crystal survives to each temperature, and leave out anharmonicity, thermal expansion and the spins' part.", "The forces are those of its calculated ferrimagnetic order at 0 K.", "An instability between the calculated wavevectors could be missed, as could a weak one to a uniform strain.", "The Debye temperature is that of a Debye spectrum with the same mean frequency, and can lie far from the usual one, which rests on the sound waves.", "The dispersion's lines are in the reciprocal axes of the conventional cell, and run from Γ up to the wave that doubles the primitive cell. A point with * is interpolated, which is least sure for the lowest branches, and can make a real mode imaginary. At ζ = 0 the longitudinal modes have their shift for that direction. The moments make some equivalent directions unlike. Each line is only one of those, and its indices don't say which.", "Wavevectors q are in the reciprocal axes of the conventional cell.", "The remaining notes are on the crystal's structure and ground state.", "In our tests on oxides, the gap in r²SCAN with a U missed measured ones by 0.5 eV on average, and was about as often too wide as too narrow.", "r²SCAN+U can choose the wrong magnetic order, or give one to a crystal that really has none."], "caution": "The crystal's structure or ground state is in some doubt; see the notes after the results.", "structure": {"cell": {"a": 7.447, "c": 17.937}, "sites": [["Rb", "3a", 0, 0, 0], ["Fe", "9d", 0.5, 0, 0.5], ["H", "18h", 0.1392, 0.8608, 0.55], ["Se", "6c", 0, 0, 0.3089], ["O", "6c", 0, 0, 0.3998], ["O", "18h", 0.1204, 0.8796, 0.7227], ["O", "18h", 0.1265, 0.8735, 0.1408]], "relaxed_in": "r²SCAN+U (U = 2.5 eV on Fe)", "starting_structure": "a measured one from the Crystallography Open Database"}, "values": {"has_imaginary_modes": false, "highest_frequency_cm-1": 3623, "optical_frequencies_at_gamma_cm-1": [90, 90, 105, 115, 115, 121, 121, 126, 126, 154, 155, 167, 179, 196, 196, 197, 198, 213, 214, 215, 216, 222, 235, 237, 270, 271, 306, 308, 318, 346, 347, 366, 366, 405, 408, 416, 416, 417, 419, 420, 444, 448, 450, 463, 476, 489, 504, 552, 554, 557, 561, 563, 641, 642, 753, 828, 828, 843, 846, 848, 850, 882, 886, 964, 1016, 1022, 1022, 1035, 1040, 3570, 3571, 3577, 3578, 3600, 3605], "highest_longitudinal_frequency_at_gamma_cm-1": 3623, "frequencies_at_zone_boundary_cm-1": {"q = (1/2, 0, 1/2)": [56, 61, 75, 80, 97, 99, 108, 109, 130, 132, 136, 142, 146, 149, 159, 186, 191, 193, 201, 203, 204, 215, 218, 222, 228, 237, 246, 271, 277, 296, 324, 336, 345, 351, 371, 371, 390, 391, 392, 412, 416, 436, 438, 446, 448, 452, 453, 462, 482, 526, 554, 568, 574, 574, 576, 641, 667, 732, 829, 844, 845, 850, 853, 866, 886, 888, 972, 1009, 1025, 1030, 1031, 1044, 3569, 3571, 3577, 3583, 3605, 3607], "q = (0, 1/2, 1)": [63, 68, 68, 85, 93, 100, 112, 116, 128, 130, 144, 145, 145, 146, 151, 184, 189, 190, 200, 206, 210, 216, 217, 223, 227, 236, 239, 265, 273, 294, 314, 329, 352, 355, 367, 368, 384, 388, 389, 425, 425, 431, 433, 440, 451, 453, 459, 463, 482, 536, 558, 562, 566, 573, 590, 645, 660, 731, 824, 833, 841, 851, 859, 867, 883, 900, 971, 1010, 1025, 1029, 1030, 1043, 3569, 3571, 3578, 3586, 3604, 3606], "q = (0, 0, 3/2)": [63, 64, 75, 78, 82, 82, 108, 108, 120, 123, 123, 149, 151, 151, 158, 186, 199, 199, 200, 200, 208, 208, 215, 219, 219, 232, 234, 259, 286, 304, 306, 320, 348, 349, 363, 364, 400, 402, 412, 413, 417, 423, 426, 448, 450, 461, 476, 481, 488, 504, 550, 554, 568, 570, 619, 639, 640, 751, 826, 826, 846, 847, 853, 855, 878, 931, 965, 1016, 1023, 1023, 1033, 1038, 3570, 3571, 3577, 3578, 3604, 3623]}, "dispersion_cm-1": {"(ζ, 0, 0)": {"ζ = 0": [0, 0, 0, 90, 91, 105, 115, 115, 121, 121, 126, 127, 154, 156, 167, 179, 196, 196, 198, 201, 213, 215, 216, 222, 231, 236, 245, 270, 271, 306, 308, 318, 346, 352, 366, 366, 405, 408, 416, 417, 417, 420, 426, 447, 450, 455, 463, 484, 502, 543, 552, 554, 557, 561, 563, 642, 649, 753, 828, 843, 846, 848, 850, 867, 882, 886, 964, 1017, 1022, 1032, 1035, 1040, 3571, 3574, 3578, 3585, 3600, 3605], "ζ = 3/4*": [57, 60, 84, 85, 85, 95, 108, 114, 123, 125, 128, 140, 146, 156, 156, 182, 196, 198, 203, 203, 206, 214, 218, 221, 222, 230, 237, 265, 285, 302, 317, 319, 349, 350, 365, 368, 392, 393, 403, 415, 424, 428, 431, 443, 445, 459, 465, 474, 498, 511, 560, 561, 563, 569, 596, 640, 653, 742, 828, 831, 844, 849, 851, 865, 879, 913, 967, 1016, 1022, 1026, 1034, 1039, 3570, 3572, 3577, 3580, 3603, 3614], "ζ = 3/2": [63, 68, 68, 85, 93, 100, 112, 117, 128, 129, 144, 144, 145, 146, 152, 183, 190, 190, 199, 206, 212, 215, 217, 223, 226, 235, 240, 266, 272, 292, 314, 331, 353, 355, 366, 369, 384, 388, 389, 425, 425, 431, 433, 437, 452, 453, 459, 463, 496, 532, 558, 560, 565, 568, 592, 645, 660, 731, 824, 832, 841, 851, 857, 868, 883, 901, 971, 1013, 1024, 1030, 1031, 1040, 3570, 3576, 3576, 3580, 3606, 3607]}, "(ζ, ζ, 0)": {"ζ = 0": [0, 0, 0, 90, 91, 105, 115, 115, 121, 121, 126, 127, 155, 156, 167, 179, 196, 196, 198, 201, 214, 215, 216, 222, 231, 237, 245, 270, 271, 306, 308, 318, 347, 352, 366, 366, 405, 408, 416, 417, 417, 420, 426, 448, 450, 454, 463, 489, 500, 541, 552, 554, 557, 561, 563, 642, 649, 753, 828, 843, 846, 848, 850, 867, 882, 886, 964, 1018, 1022, 1032, 1035, 1040, 3571, 3577, 3578, 3583, 3600, 3605], "ζ = 1/3*": [65, 70, 74, 89, 91, 99, 105, 117, 121, 134, 134, 142, 142, 155, 158, 177, 191, 196, 201, 201, 210, 213, 219, 224, 229, 236, 257, 262, 275, 287, 306, 343, 352, 354, 368, 383, 385, 387, 388, 416, 416, 433, 436, 439, 451, 458, 461, 467, 469, 542, 554, 555, 574, 577, 578, 653, 658, 729, 827, 839, 841, 850, 857, 870, 882, 892, 972, 1015, 1019, 1027, 1037, 1041, 3569, 3573, 3580, 3584, 3603, 3605], "ζ = 1/2": [63, 68, 68, 85, 93, 100, 112, 116, 128, 130, 144, 145, 145, 146, 151, 184, 189, 190, 200, 206, 210, 216, 217, 223, 227, 236, 239, 265, 273, 294, 314, 329, 352, 355, 367, 368, 384, 388, 389, 425, 425, 431, 433, 440, 451, 453, 459, 463, 482, 536, 558, 562, 566, 573, 590, 645, 660, 731, 824, 833, 841, 851, 859, 867, 883, 900, 971, 1010, 1025, 1029, 1030, 1043, 3569, 3571, 3578, 3586, 3604, 3606]}, "(0, 0, ζ)": {"ζ = 0": [0, 0, 0, 90, 90, 105, 115, 115, 121, 125, 126, 126, 154, 155, 167, 179, 196, 196, 197, 198, 213, 214, 215, 216, 223, 235, 237, 271, 298, 306, 308, 328, 346, 347, 366, 366, 405, 409, 416, 417, 417, 419, 420, 444, 448, 463, 475, 476, 489, 504, 554, 557, 561, 563, 604, 641, 642, 753, 828, 828, 846, 847, 848, 850, 886, 927, 964, 1016, 1022, 1022, 1035, 1040, 3570, 3571, 3578, 3578, 3605, 3623], "ζ = 3/4*": [44, 44, 55, 87, 87, 89, 117, 117, 118, 118, 123, 137, 152, 153, 165, 183, 197, 197, 200, 200, 209, 209, 218, 219, 220, 232, 234, 264, 293, 305, 307, 323, 346, 347, 366, 366, 401, 407, 409, 410, 417, 431, 431, 439, 444, 461, 476, 479, 488, 504, 552, 555, 566, 567, 612, 640, 641, 752, 826, 827, 845, 847, 851, 853, 882, 929, 964, 1016, 1022, 1023, 1034, 1039, 3570, 3571, 3577, 3578, 3605, 3623], "ζ = 3/2": [63, 64, 75, 78, 82, 82, 108, 108, 120, 123, 123, 149, 151, 151, 158, 186, 199, 199, 200, 200, 208, 208, 215, 219, 219, 232, 234, 259, 286, 304, 306, 320, 348, 349, 363, 364, 400, 402, 412, 413, 417, 423, 426, 448, 450, 461, 476, 481, 488, 504, 550, 554, 568, 570, 619, 639, 640, 751, 826, 826, 846, 847, 853, 855, 878, 931, 965, 1016, 1023, 1023, 1033, 1038, 3570, 3571, 3577, 3578, 3604, 3623]}}, "density_of_states": {"bin_width_cm-1": 200, "percent_of_modes": [24, 26, 21, 4, 12, 6, 0, 0, 0, 0, 0, 0, 0, 0, 0, 0, 0, 5, 3]}, "mean_frequency_cm-1": 675, "mean_frequency_by_element_cm-1": {"Rb": 103, "Fe": 245, "H": 1656, "Se": 336, "O": 436}, "debye_temperature_of_the_mean_frequency_K": 1295, "widest_gap_cm-1": 2525, "branch_groups": [{"branches": 15, "range_cm-1": [0, 167], "kinetic_energy_percent": {"O": 40, "Fe": 22, "Rb": 19, "Se": 18}}, {"branches": 19, "range_cm-1": [177, 355], "kinetic_energy_percent": {"O": 72, "Fe": 20}}, {"branches": 21, "range_cm-1": [363, 619], "kinetic_energy_percent": {"O": 69, "H": 17}}, {"branches": 2, "range_cm-1": [639, 667], "kinetic_energy_percent": {"H": 93}}, {"branches": 1, "range_cm-1": [728, 753], "kinetic_energy_percent": {"H": 93}}, {"branches": 8, "range_cm-1": [824, 931], "kinetic_energy_percent": {"O": 83, "Se": 15}}, {"branches": 1, "range_cm-1": [964, 972], "kinetic_energy_percent": {"H": 93}}, {"branches": 5, "range_cm-1": [1009, 1044], "kinetic_energy_percent": {"H": 91}}, {"branches": 4, "range_cm-1": [3569, 3591], "kinetic_energy_percent": {"H": 94}}, {"branches": 2, "range_cm-1": [3600, 3623], "kinetic_energy_percent": {"H": 94}}], "zero_point_energy_meV_per_atom": 125.6, "vibrational_free_energy_meV_per_atom": {"50 K": 125, "100 K": 124, "200 K": 116, "298 K": 102, "600 K": 28, "1000 K": -119}, "vibrational_entropy_J_per_K_mol_atoms": {"50 K": 1.2, "100 K": 4.3, "200 K": 10.9, "298 K": 16.7, "600 K": 29.6, "1000 K": 40.6}, "isochoric_heat_capacity_J_per_K_mol_atoms": {"50 K": 2.6, "100 K": 6.7, "200 K": 12.5, "298 K": 16.0, "600 K": 20.5, "1000 K": 22.3}, "isochoric_specific_heat_at_298_K_J_per_g_K": 0.65, "mean_on_site_force_constant_N_per_m": {"Rb": 60, "Fe": 261, "H": 266, "Se": 927, "O": 316}, "rms_displacement_along_one_axis_at_298_K_Å": {"Rb": 0.104, "Fe": 0.083, "H": 0.159, "Se": 0.081, "O": 0.107}, "rms_displacement_along_one_axis_at_0_K_Å": {"Rb": 0.046, "Fe": 0.042, "H": 0.137, "Se": 0.037, "O": 0.063}, "rms_displacement_by_axis_at_298_K_Å": {"Rb": {"c": 0.093, "perpendicular to c": 0.109}, "Fe": {"c": 0.094, "perpendicular to c": 0.077}, "H": {"c": 0.185, "perpendicular to c": 0.145}, "Se": {"c": 0.074, "perpendicular to c": 0.085}, "O": {"c": 0.104, "perpendicular to c": 0.108}}}, "ground_state": {"method": "r²SCAN+U", "program": "dft", "energy_above_hull_meV_per_atom": 0, "magnetic_order": "ferrimagnetic", "kind_of_order_is_decided_in_this_method": false}, "notes_on_the_results": {"notes": ["The zone's boundary is listed only where a wave doubles the cell. The softest mode there has 32% of its kinetic energy on O, 29% on Rb, 24% on Fe and 16% on Se, and moves the atoms mostly perpendicular to c.", "The remaining notes are on the crystal's structure and ground state.", "The magnetic order is undecided, since the lowest states are too close to rank with confidence.", "The gap depends on the order: in r²SCAN+U and on the same k-points, another state, with opposed spins and no net moment, has a gap that is 0.34 eV wider.", "A non-collinear magnetic order, of which none was calculated, is likely to be lower.", "In its magnetic order, a distortion shifts atoms by up to 0.01 Å, which is averaged out in the structure that is given."]}, "run_times": {"this_property": ["r²SCAN+U single point, 206 runs (spin-polarised): from 25 s (26 atoms, 128 k-points) to 3.0 min (52 atoms, 64 k-points) on 16 vCPUs (AMD EPYC), summing to 4.8 h.", "PBEsol+U single point (26 atoms, 3×3×3 k-mesh, spin-polarised): 17 s on 4 vCPUs (AMD EPYC).", "PBEsol+U single point (26 atoms, 5×5×5 k-mesh, spin-polarised): 14 s on 16 vCPUs (AMD EPYC).", "PBEsol+U relaxation (26 atoms, 3×3×3 k-mesh, spin-polarised, 7 steps): 12 s on 16 vCPUs (AMD EPYC).", "PBEsol+U single point with band energies, 2 runs (26 atoms, 5×5×5 k-mesh, spin-polarised): 18 s (bands at 23 k-points) and 34 s (bands at 80 k-points) on 16 vCPUs (AMD EPYC).", "PBEsol+U DFPT permittivity and Born charges with their ground state (26 atoms, 60 k-points, further k-points of its own for the field's response, spin-polarised): 67 s on 16 vCPUs (AMD EPYC).", "phonopy, phonon spectrum and thermal properties from given force constants (26 atoms): 8 s on 4 vCPUs (AMD EPYC).", "phonopy, phonon density of states from given force constants (26 atoms): 4 s on 4 vCPUs (AMD EPYC).", "phonopy, phonon dispersion from given force constants (26 atoms): 2 s on 4 vCPUs (AMD EPYC).", "Together these used 77 vCPU-hours."]}}